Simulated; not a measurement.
{"formula": "AgAuO2", "space_group": "Pmna", "property": "refractive index and optical absorption", "method": {"name": "r²SCAN by independent particles, moved to HSE06's gap, without excitons, local fields, phonons or spin–orbit coupling", "program": "dft", "known_error": "In our tests on 54 crystals with direct gaps over 1.2 eV, it missed the refractive index measured below the gap by 3% on average, while Abbe numbers were about a quarter too high, and absorption near the edge was often only half the measured."}, "notes": ["The onsets share the error of HSE06's gap. In our one test on a compound with trivalent Cu, Ag or Au, the mixed-valent AgO, HSE06's gap was a few tenths of an eV narrower than the measured one, though it often overstates other metals' gaps between d levels.", "The remaining notes are on the crystal's structure and ground state.", "r²SCAN puts Cu's and Ag's filled d levels too high, so such a compound's gap is typically 0.8 to 1.5 eV too narrow, and can close."], "caution": "Some of these results are doubtful; see the notes after them.", "structure": {"cell": {"a": 5.416, "b": 5.383, "c": 4.022}, "sites": [["Ag", "2a", 0, 0, 0], ["Au", "2c", 0.5, 0.5, 0], ["O", "4g", 0.25, 0.2986, 0.25]], "relaxed_in": "r²SCAN", "starting_structure": "a calculated one from the Alexandria database"}, "values": {"refractive_index_at_long_wavelengths": 2.69, "electronic_permittivity": 7.25, "refractive_index_at_589_nm": 3.2, "refractive_index_at_589_nm_by_polarisation": {"along a": 3.34, "along b": 3.23, "along c": 3.02}, "birefringence_at_long_wavelengths": 0.303, "birefringence_at_589_nm": 0.321, "abbe_number": null, "onset_of_direct_absorption_at_1_per_μm_eV": 2.21, "onset_above_band_gap_eV": 0.69, "onset_of_direct_absorption_at_10_per_μm_eV": 2.39, "direct_absorption_at_589_nm_per_μm": 0.032, "efficiency_of_an_ideal_solar_cell_0.5_μm_thick_by_direct_absorption_percent": 12.0}, "ground_state": {"method": "r²SCAN", "program": "dft", "energy_above_hull_meV_per_atom": 13, "magnetic_order": "none"}, "notes_on_the_results": {"notes": ["Every transition is moved up by 1.13 eV, which makes the least direct gap 1.98 eV, as in HSE06. The band gap in HSE06 is 1.52 eV, and without phonons nothing is absorbed between the two.", "The transition across r²SCAN's least direct gap, at Γ, is forbidden or nearly so: its Kane energy 2|p|²/m is under 0.01 eV. The first transition at that point whose mean Kane energy is 1 eV or more lies 2.46 eV higher.", "Some polarisation reaches 1 per μm at 2.16 eV, and at 2.29 eV all of them do, a spread of 0.13 eV. By axis, it is first reached at 2.29 eV along a, 2.16 eV along b and 2.22 eV along c.", "Up to 9 eV, the mean ε₂, smoothed by 0.1 eV, has peaks of 8.0 at 3.1 eV, 6.8 at 4.8 eV and 5.4 at 7.4 eV.", "Light of 589 nm lies above the direct gap, so the index there is the real part of a complex one, which we haven't tested and which can change fast with the wavelength. The mean index rises by 0.4294 from 656 to 486 nm, for an Abbe number of 5.1, which doesn't count, since the crystal absorbs at or near those wavelengths.", "Sunlight (AM1.5G) offers 28.3 mA/cm² above the band gap of 1.52 eV, of which a film 500 nm thick on a mirror, with no reflection at its front, absorbs 10.9 by direct transitions. With only the radiative loss of a perfect absorber with that gap, a film's efficiency would be 12.0%. With so indirect a gap a real film also absorbs with a phonon's help, as silicon does, and could be far more efficient. That is as uncertain as the absorption near the edge.", "The shift exceeds the gap that it corrects, so the strength of the absorption near the edge is uncertain. If p, d or f levels of Au form a band edge, spin–orbit coupling mixes them, which can brighten a weak or forbidden transition, though not one that parity forbids, and can shrink the spread between polarisations.", "Spin–orbit coupling, which is left out, widens the band gap by 0.07 eV, but hardly changes the least direct one.", "In hindsight, the test on AgO probably shows no error of HSE06's.", "The remaining notes are on the crystal's structure and ground state.", "The crystal lies 13 meV per atom above another structure of this formula, one from the Materials Project in space group P2_1/c."]}, "run_times": {"this_property": ["HSE06 single point with band energies (8 atoms, 175 k-points, bands at 5 k-points): 16 s on 16 vCPUs (AMD EPYC).", "r²SCAN single point with independent-particle optics (8 atoms, 280 k-points, 140-point k-mesh for the optics, 76 bands, k·p interpolation between the k-points): 52 s on 4 vCPUs (AMD EPYC).", "r²SCAN single point with independent-particle optics (8 atoms, 280 k-points, 1 k-point for the optics, 12 empty bands): 15 s on 4 vCPUs (AMD EPYC).", "Together these used 8.7 vCPU-minutes."]}}